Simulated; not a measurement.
{"formula": "AgTa4S8", "space_group": "Pm", "property": "plasma frequency and Fermi velocity", "method": {"name": "r²SCAN+rVV10", "program": "The DFT code and BoltzTraP2 26.3.1", "known_error": "In our tests on 28 metals, its plasma frequencies missed the measured ones by 13% in the median and were mostly too high, most of all in the magnets Fe and FeSn, at 1.7 and 2.6 times the measured."}, "notes": ["BoltzTraP2 interpolated the bands from 632 irreducible k-points. The sums over the Fermi surface are at 300 K, without spin–orbit coupling. The plasma frequency is Drude's, unscreened. All electrons are taken to have one mean free path λ, which isn't calculated. Correlations that make electrons heavier are left out."], "caution": "The crystal's structure or ground state is in some doubt; see the notes after the results.", "structure": {"cell": {"a": 5.783, "b": 3.341, "c": 13.297, "beta": 98.13}, "sites": [["Ag", "1a", 0, 0, 0], ["Ta", "1a", 0.0888, 0, 0.2492], ["Ta", "1a", 0.2391, 0, 0.7053], ["Ta", "1b", 0.5671, 0.5, 0.2495], ["Ta", "1b", 0.7098, 0.5, 0.7042], ["S", "1a", 0.3805, 0, 0.1279], ["S", "1a", 0.4508, 0, 0.3677], ["S", "1a", 0.8591, 0, 0.5924], ["S", "1a", 0.9303, 0, 0.8192], ["S", "1b", 0.3494, 0.5, 0.5859], ["S", "1b", 0.4296, 0.5, 0.827], ["S", "1b", 0.8663, 0.5, 0.1327], ["S", "1b", 0.9458, 0.5, 0.3628]], "relaxed_in": "r²SCAN+rVV10", "starting_structure": "a calculated one from the Materials Project"}, "values": {"plasma_frequency_eV": 2.17, "rms_fermi_velocity_1e5_m_per_s": 3.05, "resistivity_times_mean_free_path_1e-16_ohm_m2": 32.6, "lowest_plasma_frequency_eV": 0.44, "highest_plasma_frequency_eV": 3.19, "resistivity_times_mean_free_path_along_best_axis_1e-16_ohm_m2": 15.3, "resistivity_times_mean_free_path_along_worst_axis_1e-16_ohm_m2": 692}, "ground_state": {"method": "r²SCAN+rVV10", "program": "dft", "energy_above_hull_meV_per_atom": 7, "magnetic_order": "none"}, "notes_on_the_results": {"notes": ["The plasma frequency is 3.19 eV along a, 1.94 along b and 0.44 normal to the ab plane, with a root mean square of 2.17. On their own k-mesh, these sums have 0.38 states per eV and atom at the Fermi level.", "The resistivity times λ is 15.3 × 10⁻¹⁶ Ω m² along a, 39.5 along b and 692 normal to the ab plane, with a harmonic mean of 32.6.", "The remaining notes are on the crystal's structure and ground state.", "The crystal lies 7 meV per atom above another structure of this formula, one built by analogy with a form of MnTa₄S₈, in space group P6_3/mmc."]}, "run_times": {"this_property": ["r²SCAN+rVV10 single point with band energies, 5 runs (13 atoms, 168 k-points): from 18 s (bands at 85 k-points) to 46 s (bands at 320 k-points) on 16 vCPUs (AMD EPYC), summing to 2.8 min.", "BoltzTraP2, band interpolation and Boltzmann transport, 3 runs (13 atoms, 4 bands): from 2 s (85 irreducible k-points) to 4 s (632 irreducible k-points) on 4 vCPUs (Intel Xeon), summing to 8 s.", "Together these used 45 vCPU-minutes."]}}